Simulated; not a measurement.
{"formula": "MoRhPd", "space_group": "I4mm", "property": "electric field gradients and quadrupole couplings", "method": {"name": "r²SCAN", "program": "our DFT code", "known_error": "In our tests on 74 crystals, 83 quadrupole couplings of various elements lay typically 10% from the measured ones, and within 25% four times in five, though small ones can be far off."}, "notes": ["The gradients are for atoms at rest. Vzz is the tensor's principal value of largest size. A coupling is the size of eQVzz/h, for the isotope's tabulated quadrupole moment Q (Stone, IAEA, INDC(NDS)-0833, 2021).", "The gradient at Pd is what is left of large parts that cancel. In our repeats of gradients over 0.3 × 10²¹ V/m² that passed our other checks, our DFT code's and VASP's sizes differed by over a quarter at 3 of 36 sites of Pd and 12 of 55 of Pt."], "caution": "Some of these results are doubtful; see the notes after them.", "values": {"sites": {"Mo": {"Vzz_1e21_V_per_m2": -0.31, "asymmetry": 0.0, "Vzz_axis": "along c", "isotope": "95Mo", "quadrupole_coupling_size_MHz": 0.163, "highest_NQR_line_MHz": 0.049}, "Rh": {"Vzz_1e21_V_per_m2": 4.04, "asymmetry": 0.0}, "Pd": {"Vzz_1e21_V_per_m2": 4.18, "asymmetry": 0.0, "isotope": "105Pd", "quadrupole_coupling_size_MHz": 66.7, "highest_NQR_line_MHz": 20.0}}}, "structure": {"cell": {"a": 2.742, "c": 11.681}, "sites": [["Mo", "2a", 0, 0, 0], ["Rh", "2a", 0, 0, 0.345], ["Pd", "2a", 0, 0, 0.669]], "relaxed_in": "r²SCAN", "starting_structure": "a calculated one from the Alexandria database"}, "ground_state": {"method": "r²SCAN", "program": "our DFT code", "energy_above_hull_meV_per_atom": 63, "magnetic_order": "none"}, "notes_on_the_results": {"notes": ["At Mo, a coarser mesh of k-points changes the gradient by 13%.", "By Löwdin's projections, Mo's d orbitals hold 5.17 electrons, and dxy + dx²−y² − (dxz + dyz)/2 − dz² is +0.18, with z along the axis of Vzz. These counts move charge from anions to cations, so they compare only between sites with like neighbours, and to about 0.03 electron. A positive imbalance makes Vzz more positive, but uneven p orbitals, which aren't counted, often outweigh it.", "At Rh and Pd, a coarser mesh of k-points may change the gradient by up to a quarter, or by 0.04 × 10²¹ V/m² where it is small."]}, "run_times": {"this_property": ["Our DFT code, r²SCAN single point with electric field gradients (3 atoms, 24,696 k-points): 21 s on 16 vCPUs (AMD EPYC).", "Our DFT code, r²SCAN single point with electric field gradients (3 atoms, 9,000 k-points): 29 s on 4 vCPUs (AMD EPYC).", "Our DFT code, r²SCAN single point (3 atoms, 4,608 k-points): 22 s on 4 vCPUs (AMD EPYC).", "Together these used 9.0 vCPU-minutes."]}}